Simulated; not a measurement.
{"formula": "Fe4Pd15Sb", "space_group": "P4/mmm", "property": "Bader charges", "method": {"name": "r²SCAN, with Bader's analysis of the density", "program": "our DFT code", "known_error": "In our tests on over 100 crystals, our DFT code's and VASP's mean charges of an element differed by 0.01 e in the median, and by about 0.3 e at most, in perchlorates, where our DFT code's match a calculation with all the electrons."}, "notes": ["A Bader charge is not an oxidation state: in a salt it's usually smaller, and in an alloy it also counts how the atoms share the space.", "Our own script averages the atoms' charges, and gives any maximum of the density on a bond between two like atoms of a non-metal or metalloid to those atoms.", "Electrons between the atoms, as in an electride, count as an atom's unless the density has a maximum there.", "The values leave out spin–orbit coupling.", "The remaining notes are on the crystal's structure and ground state.", "r²SCAN puts the magnetic metals Cr, Fe and Co too low in energy beside many of their compounds, so one that has been made can seem unstable, most of all where that element is among its competing phases.", "r²SCAN can give a metal moments that are too large, or that the real one lacks, and can choose the wrong order."], "caution": "The crystal's structure or ground state is in some doubt; see the notes after the results.", "structure": {"cell": {"a": 3.902, "c": 19.396}, "sites": [["Fe", "2g", 0, 0, 0.2062], ["Fe", "2g", 0, 0, 0.4017], ["Pd", "1c", 0.5, 0.5, 0], ["Pd", "2e", 0, 0.5, 0.5], ["Pd", "2h", 0.5, 0.5, 0.2054], ["Pd", "2h", 0.5, 0.5, 0.402], ["Pd", "4i", 0, 0.5, 0.1073], ["Pd", "4i", 0, 0.5, 0.3039], ["Sb", "1a", 0, 0, 0]], "relaxed_in": "r²SCAN", "starting_structure": "a calculated one from the Alexandria database"}, "values": {"mean_charges_e": {"Fe": 0.85, "Pd": -0.27, "Sb": 0.65}, "mean_basin_volumes_Å3": {"Fe": 10.9, "Pd": 15.7, "Sb": 16.8}}, "ground_state": {"method": "r²SCAN", "program": "our DFT code", "energy_above_hull_meV_per_atom": 17, "magnetic_order": "antiferromagnetic", "kind_of_order_is_decided_in_this_method": false}, "notes_on_the_results": {"notes": ["The remaining notes are on the crystal's structure and ground state.", "The magnetic order is undecided, since the lowest states are too close to rank with confidence."]}, "run_times": {"this_property": ["Our DFT code, r²SCAN single point with Bader charges (40 atoms, 392 k-points, spin-polarised): 8.8 min on 16 vCPUs (Intel Xeon)."]}}